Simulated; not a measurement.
{"formula": "Ho2Cu(SO4)2(TeO3)2", "space_group": "P-1", "property": "band gap", "method": {"name": "HSE06, without phonons or spin–orbit coupling, but for the values that name the coupling", "program": "our DFT code", "known_error": "In our tests on nine magnetic oxides of copper, HSE06's gap was always wider than the measured one, by 1.4 eV on average."}, "notes": ["Whether the gap is direct is judged in the zone of the magnetic cell, which is twice as large as the crystal's primitive cell and folds its bands.", "Real 4f levels can lie within the gap, and absorb light below it.", "Excitations within a partly filled d shell can absorb light far below this gap.", "That is with the moments along c, and is only an estimate, since a magnet's band edges may be other states in the two methods.", "The remaining notes are on the crystal's structure and ground state.", "Ho is calculated as trivalent, with its 4f electrons held in the core, so their moment and levels are left out. Its PAW file is pslibrary's, regenerated with an added f projector that was set by agreement with VASP.", "The ground state's values with spin–orbit coupling are our DFT code's without it, plus the changes that VASP finds in r²SCAN, since our DFT code can't add it with our PAW files that hold 4f electrons in the core.", "r²SCAN can choose the wrong magnetic order, or give one to a crystal that really has none."], "values": {"band_gap_eV": 4.33, "gap_type": "indirect, but nearly direct", "least_direct_gap_eV": 4.36, "band_gap_with_spin_orbit_eV": 4.32, "sizes_of_the_largest_moments_within_atomic_spheres_μB": {"Cu": 0.76}}, "structure": {"cell": {"a": 5.149, "b": 7.81, "c": 8.092, "alpha": 62.42, "beta": 74.06, "gamma": 85.23}, "sites": [["Ho", "2i", 0.0658, 0.2504, 0.5209], ["Cu", "1a", 0, 0, 0], ["Te", "2i", 0.4929, 0.7266, 0.1539], ["S", "2i", 0.2576, 0.7463, 0.7497], ["O", "2i", 0.1484, 0.584, 0.7374], ["O", "2i", 0.1423, 0.7427, 0.9374], ["O", "2i", 0.1761, 0.9219, 0.5929], ["O", "2i", 0.2521, 0.5586, 0.3896], ["O", "2i", 0.252, 0.9275, 0.158], ["O", "2i", 0.2708, 0.187, 0.7547], ["O", "2i", 0.4457, 0.26, 0.288]], "relaxed_in": "r²SCAN", "starting_structure": "a measured one from the Crystallography Open Database"}, "ground_state": {"method": "r²SCAN", "program": "our DFT code", "energy_above_hull_meV_per_atom": 0, "band_gap_eV": 1.67, "band_gap_with_spin_orbit_eV": 1.66, "magnetic_order_without_4f_moments": "antiferromagnetic"}, "notes_on_the_results": {"notes": ["The gap with spin–orbit coupling is HSE06's, less the 0.01 eV that the coupling takes from the gap in VASP's r²SCAN on this structure."]}, "run_times": {"this_property": ["Our DFT code, HSE06 single point with band energies (42 atoms, 18 k-points, bands at 6 k-points, spin-polarised): 16 min on 32 vCPUs (AMD EPYC)."]}}